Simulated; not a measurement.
{"series": "A molecule breaks one of a surface atom's bonds (the etchant: H₂O; the proton's relay: none; the surface: Si(110), with one H on each top Si atom; the site: 1; the atom's end groups: (OH)₂; the atom's bonds to the solid: 2; the earlier steps: 1 × H₂O; the kind of bond: one to the solid)", "what_changes": "the bond", "about": "These values are gathered from the members' own records, and the series may have further members that aren't given here. A pair of members is compared in the methods that have both. The methods disagree on it if two put it in opposite orders, each by more than any stated margin, and it's otherwise too close to tell if one is within that margin. Signs are counted likewise. A percentage is null where the mean size is within the margin. Agreement between methods doesn't show that they're right.", "quantities": [{"quantity": "the barrier from the lowest earlier minimum on the surface to the saddle, in eV", "methods_and_checks": ["Plane-wave PAW DFT on slabs in VASP 6.6.1, with no zero-point terms. A learned potential proposed the structures, r²SCAN+rVV10 converged them, and any other method is a single point on those. Where 17 saddles from the same search were set against experiments, mostly for small molecules on silicon and metals, r²SCAN+rVV10's energy from the gas was off by 0.38 eV on average (70% of their mean size), and too low in 16. Against seven measured activation energies of eliminations from silanes, halodisilanes and germanes in the gas, r²SCAN+rVV10 with zero-point terms was off by 0.18 eV on average (8%), and missed our mark on the changes between like reactions (0.28 eV off, or about 100% of their mean size). On those molecules ωB97M-V (7%) and CCSD(T) (5%) met our marks. The highest step of one atom's removal didn't predict the measured activation energies of eight whole etches of Si and SiO₂, and missed our mark. Three of those, all by halogens or their atoms, had a stage for which no path to a stable product was found, and the other five were off by 0.8 eV on average (about 80%). These checks, and any counts of repeated searches, are from calculations in our DFT code, another code. The quickest 26 of 28 steps that were searched afresh in both codes had the same sort of outcome, though in one a search found only a part of the path. Their r²SCAN+rVV10 barriers and other energies differed by a mean 0.018 eV (under 2%), and by at most 0.05 eV but for two reaction energies (0.13 and 0.28 eV), whose searches probably found different products. The other 2 weren't compared. RPBE has no dispersion term, so can put a state that dispersion binds, as it does a large adsorbed molecule, far too high. The methods' agreement is therefore also counted without it. A value “on a cluster” is a hybrid's on the slab, corrected to the named method on a cluster that is cut from it, and so isn't independent of that hybrid's."], "members": [{"member": "to *Si (a back bond)", "note": "Earlier steps pressed their atoms into a tight place, and the value includes the relief of any strain there.", "r²SCAN+rVV10": 1.09, "CCSD(T) on a cluster": 1.23, "HSE06-D3(BJ)": 1.12, "rev-vdW-DF2": 1.1, "RPBE": 1.23, "ωB97M-V on a cluster": 1.13}, {"member": "to *SiH (a chain bond)", "note": "Earlier steps pressed their atoms into a tight place, and the value includes the relief of any strain there.", "r²SCAN+rVV10": 1.63, "CCSD(T) on a cluster": 1.91, "HSE06-D3(BJ)": 1.77, "rev-vdW-DF2": 1.63, "RPBE": 1.89, "ωB97M-V on a cluster": 1.8}], "agreement": {"margin": 0.03, "all methods but CCSD(T) on a cluster and RPBE and ωB97M-V on a cluster": {"on_each_member's_sign": {"agree": 2, "disagree": 0}, "on_each_pair's_order": {"agree": 1, "disagree": 0}}, "all methods": {"on_each_member's_sign": {"agree": 2, "disagree": 0}, "on_each_pair's_order": {"agree": 1, "disagree": 0}}, "HSE06-D3(BJ) against r²SCAN+rVV10": {"on_each_member's_sign": {"agree": 2, "disagree": 0}, "on_each_pair's_order": {"agree": 1, "disagree": 0}, "mean_difference": 0.085, "mean_absolute_difference_as_percent_of_the_mean_size": 6.3, "mean_absolute_difference_in_changes_between_members_as_percent_of_their_mean_size": 20.4}, "rev-vdW-DF2 against r²SCAN+rVV10": {"on_each_member's_sign": {"agree": 2, "disagree": 0}, "on_each_pair's_order": {"agree": 1, "disagree": 0}, "mean_difference": 0.005, "mean_absolute_difference_as_percent_of_the_mean_size": 0.4, "mean_absolute_difference_in_changes_between_members_as_percent_of_their_mean_size": 1.9}, "CCSD(T) on a cluster against r²SCAN+rVV10": {"on_each_member's_sign": {"agree": 2, "disagree": 0}, "on_each_pair's_order": {"agree": 1, "disagree": 0}, "mean_difference": 0.21, "mean_absolute_difference_as_percent_of_the_mean_size": 15.4, "mean_absolute_difference_in_changes_between_members_as_percent_of_their_mean_size": 25.9}, "RPBE against r²SCAN+rVV10": {"on_each_member's_sign": {"agree": 2, "disagree": 0}, "on_each_pair's_order": {"agree": 1, "disagree": 0}, "mean_difference": 0.2, "mean_absolute_difference_as_percent_of_the_mean_size": 14.7, "mean_absolute_difference_in_changes_between_members_as_percent_of_their_mean_size": 22.2}, "ωB97M-V on a cluster against r²SCAN+rVV10": {"on_each_member's_sign": {"agree": 2, "disagree": 0}, "on_each_pair's_order": {"agree": 1, "disagree": 0}, "mean_difference": 0.105, "mean_absolute_difference_as_percent_of_the_mean_size": 7.7, "mean_absolute_difference_in_changes_between_members_as_percent_of_their_mean_size": 24.1}}}, {"quantity": "the largest rise on the whole way from the reactants to the products, any desorption included, in eV", "methods_and_checks": ["Plane-wave PAW DFT on slabs in VASP 6.6.1, with no zero-point terms. A learned potential proposed the structures, r²SCAN+rVV10 converged them, and any other method is a single point on those. Where 17 saddles from the same search were set against experiments, mostly for small molecules on silicon and metals, r²SCAN+rVV10's energy from the gas was off by 0.38 eV on average (70% of their mean size), and too low in 16. Against seven measured activation energies of eliminations from silanes, halodisilanes and germanes in the gas, r²SCAN+rVV10 with zero-point terms was off by 0.18 eV on average (8%), and missed our mark on the changes between like reactions (0.28 eV off, or about 100% of their mean size). On those molecules ωB97M-V (7%) and CCSD(T) (5%) met our marks. The highest step of one atom's removal didn't predict the measured activation energies of eight whole etches of Si and SiO₂, and missed our mark. Three of those, all by halogens or their atoms, had a stage for which no path to a stable product was found, and the other five were off by 0.8 eV on average (about 80%). These checks, and any counts of repeated searches, are from calculations in our DFT code, another code. The quickest 26 of 28 steps that were searched afresh in both codes had the same sort of outcome, though in one a search found only a part of the path. Their r²SCAN+rVV10 barriers and other energies differed by a mean 0.018 eV (under 2%), and by at most 0.05 eV but for two reaction energies (0.13 and 0.28 eV), whose searches probably found different products. The other 2 weren't compared. RPBE has no dispersion term, so can put a state that dispersion binds, as it does a large adsorbed molecule, far too high. The methods' agreement is therefore also counted without it. A value “on a cluster” is a hybrid's on the slab, corrected to the named method on a cluster that is cut from it, and so isn't independent of that hybrid's."], "members": [{"member": "to *Si (a back bond)", "note": "Earlier steps pressed their atoms into a tight place, and the value includes the relief of any strain there.", "r²SCAN+rVV10": 1.09, "CCSD(T) on a cluster": 1.23, "HSE06-D3(BJ)": 1.12, "rev-vdW-DF2": 1.1, "RPBE": 1.23, "ωB97M-V on a cluster": 1.13}, {"member": "to *SiH (a chain bond)", "note": "Earlier steps pressed their atoms into a tight place, and the value includes the relief of any strain there.", "r²SCAN+rVV10": 1.63, "CCSD(T) on a cluster": 1.91, "HSE06-D3(BJ)": 1.77, "rev-vdW-DF2": 1.63, "RPBE": 1.89, "ωB97M-V on a cluster": 1.8}], "agreement": {"margin": 0.03, "all methods but CCSD(T) on a cluster and RPBE and ωB97M-V on a cluster": {"on_each_member's_sign": {"agree": 2, "disagree": 0}, "on_each_pair's_order": {"agree": 1, "disagree": 0}}, "all methods": {"on_each_member's_sign": {"agree": 2, "disagree": 0}, "on_each_pair's_order": {"agree": 1, "disagree": 0}}, "HSE06-D3(BJ) against r²SCAN+rVV10": {"on_each_member's_sign": {"agree": 2, "disagree": 0}, "on_each_pair's_order": {"agree": 1, "disagree": 0}, "mean_difference": 0.085, "mean_absolute_difference_as_percent_of_the_mean_size": 6.3, "mean_absolute_difference_in_changes_between_members_as_percent_of_their_mean_size": 20.4}, "rev-vdW-DF2 against r²SCAN+rVV10": {"on_each_member's_sign": {"agree": 2, "disagree": 0}, "on_each_pair's_order": {"agree": 1, "disagree": 0}, "mean_difference": 0.005, "mean_absolute_difference_as_percent_of_the_mean_size": 0.4, "mean_absolute_difference_in_changes_between_members_as_percent_of_their_mean_size": 1.9}, "CCSD(T) on a cluster against r²SCAN+rVV10": {"on_each_member's_sign": {"agree": 2, "disagree": 0}, "on_each_pair's_order": {"agree": 1, "disagree": 0}, "mean_difference": 0.21, "mean_absolute_difference_as_percent_of_the_mean_size": 15.4, "mean_absolute_difference_in_changes_between_members_as_percent_of_their_mean_size": 25.9}, "RPBE against r²SCAN+rVV10": {"on_each_member's_sign": {"agree": 2, "disagree": 0}, "on_each_pair's_order": {"agree": 1, "disagree": 0}, "mean_difference": 0.2, "mean_absolute_difference_as_percent_of_the_mean_size": 14.7, "mean_absolute_difference_in_changes_between_members_as_percent_of_their_mean_size": 22.2}, "ωB97M-V on a cluster against r²SCAN+rVV10": {"on_each_member's_sign": {"agree": 2, "disagree": 0}, "on_each_pair's_order": {"agree": 1, "disagree": 0}, "mean_difference": 0.105, "mean_absolute_difference_as_percent_of_the_mean_size": 7.7, "mean_absolute_difference_in_changes_between_members_as_percent_of_their_mean_size": 24.1}}}, {"quantity": "the saddle's energy from the gas, in eV", "methods_and_checks": ["Plane-wave PAW DFT on slabs in VASP 6.6.1, with no zero-point terms. A learned potential proposed the structures, r²SCAN+rVV10 converged them, and any other method is a single point on those. Where 17 saddles from the same search were set against experiments, mostly for small molecules on silicon and metals, r²SCAN+rVV10's energy from the gas was off by 0.38 eV on average (70% of their mean size), and too low in 16. Against seven measured activation energies of eliminations from silanes, halodisilanes and germanes in the gas, r²SCAN+rVV10 with zero-point terms was off by 0.18 eV on average (8%), and missed our mark on the changes between like reactions (0.28 eV off, or about 100% of their mean size). On those molecules ωB97M-V (7%) and CCSD(T) (5%) met our marks. The highest step of one atom's removal didn't predict the measured activation energies of eight whole etches of Si and SiO₂, and missed our mark. Three of those, all by halogens or their atoms, had a stage for which no path to a stable product was found, and the other five were off by 0.8 eV on average (about 80%). These checks, and any counts of repeated searches, are from calculations in our DFT code, another code. The quickest 26 of 28 steps that were searched afresh in both codes had the same sort of outcome, though in one a search found only a part of the path. Their r²SCAN+rVV10 barriers and other energies differed by a mean 0.018 eV (under 2%), and by at most 0.05 eV but for two reaction energies (0.13 and 0.28 eV), whose searches probably found different products. The other 2 weren't compared. RPBE has no dispersion term, so can put a state that dispersion binds, as it does a large adsorbed molecule, far too high. The methods' agreement is therefore also counted without it. A value “on a cluster” is a hybrid's on the slab, corrected to the named method on a cluster that is cut from it, and so isn't independent of that hybrid's."], "members": [{"member": "to *Si (a back bond)", "note": "Earlier steps pressed their atoms into a tight place, and the value includes the relief of any strain there.", "r²SCAN+rVV10": 0.58, "CCSD(T) on a cluster": 0.79, "HSE06-D3(BJ)": 0.64, "rev-vdW-DF2": 0.62, "RPBE": 1.03, "ωB97M-V on a cluster": 0.67}, {"member": "to *SiH (a chain bond)", "note": "Earlier steps pressed their atoms into a tight place, and the value includes the relief of any strain there.", "r²SCAN+rVV10": 1.14, "CCSD(T) on a cluster": 1.49, "HSE06-D3(BJ)": 1.31, "rev-vdW-DF2": 1.17, "RPBE": 1.69, "ωB97M-V on a cluster": 1.37}], "agreement": {"margin": 0.03, "all methods but CCSD(T) on a cluster and RPBE and ωB97M-V on a cluster": {"on_each_member's_sign": {"agree": 2, "disagree": 0}, "on_each_pair's_order": {"agree": 1, "disagree": 0}}, "all methods": {"on_each_member's_sign": {"agree": 2, "disagree": 0}, "on_each_pair's_order": {"agree": 1, "disagree": 0}}, "HSE06-D3(BJ) against r²SCAN+rVV10": {"on_each_member's_sign": {"agree": 2, "disagree": 0}, "on_each_pair's_order": {"agree": 1, "disagree": 0}, "mean_difference": 0.115, "mean_absolute_difference_as_percent_of_the_mean_size": 13.4, "mean_absolute_difference_in_changes_between_members_as_percent_of_their_mean_size": 19.6}, "rev-vdW-DF2 against r²SCAN+rVV10": {"on_each_member's_sign": {"agree": 2, "disagree": 0}, "on_each_pair's_order": {"agree": 1, "disagree": 0}, "mean_difference": 0.035, "mean_absolute_difference_as_percent_of_the_mean_size": 4.1, "mean_absolute_difference_in_changes_between_members_as_percent_of_their_mean_size": 1.8}, "CCSD(T) on a cluster against r²SCAN+rVV10": {"on_each_member's_sign": {"agree": 2, "disagree": 0}, "on_each_pair's_order": {"agree": 1, "disagree": 0}, "mean_difference": 0.28, "mean_absolute_difference_as_percent_of_the_mean_size": 32.6, "mean_absolute_difference_in_changes_between_members_as_percent_of_their_mean_size": 25.0}, "RPBE against r²SCAN+rVV10": {"on_each_member's_sign": {"agree": 2, "disagree": 0}, "on_each_pair's_order": {"agree": 1, "disagree": 0}, "mean_difference": 0.5, "mean_absolute_difference_as_percent_of_the_mean_size": 58.1, "mean_absolute_difference_in_changes_between_members_as_percent_of_their_mean_size": 17.9}, "ωB97M-V on a cluster against r²SCAN+rVV10": {"on_each_member's_sign": {"agree": 2, "disagree": 0}, "on_each_pair's_order": {"agree": 1, "disagree": 0}, "mean_difference": 0.16, "mean_absolute_difference_as_percent_of_the_mean_size": 18.6, "mean_absolute_difference_in_changes_between_members_as_percent_of_their_mean_size": 25.0}}}, {"quantity": "the adsorption energy, in eV", "methods_and_checks": ["Plane-wave PAW DFT on slabs in VASP 6.6.1, with no zero-point terms. A learned potential proposed the structures, r²SCAN+rVV10 converged them, and any other method is a single point on those. Where 17 saddles from the same search were set against experiments, mostly for small molecules on silicon and metals, r²SCAN+rVV10's energy from the gas was off by 0.38 eV on average (70% of their mean size), and too low in 16. Against seven measured activation energies of eliminations from silanes, halodisilanes and germanes in the gas, r²SCAN+rVV10 with zero-point terms was off by 0.18 eV on average (8%), and missed our mark on the changes between like reactions (0.28 eV off, or about 100% of their mean size). On those molecules ωB97M-V (7%) and CCSD(T) (5%) met our marks. The highest step of one atom's removal didn't predict the measured activation energies of eight whole etches of Si and SiO₂, and missed our mark. Three of those, all by halogens or their atoms, had a stage for which no path to a stable product was found, and the other five were off by 0.8 eV on average (about 80%). These checks, and any counts of repeated searches, are from calculations in our DFT code, another code. The quickest 26 of 28 steps that were searched afresh in both codes had the same sort of outcome, though in one a search found only a part of the path. Their r²SCAN+rVV10 barriers and other energies differed by a mean 0.018 eV (under 2%), and by at most 0.05 eV but for two reaction energies (0.13 and 0.28 eV), whose searches probably found different products. The other 2 weren't compared. RPBE has no dispersion term, so can put a state that dispersion binds, as it does a large adsorbed molecule, far too high. The methods' agreement is therefore also counted without it. A value “on a cluster” is a hybrid's on the slab, corrected to the named method on a cluster that is cut from it, and so isn't independent of that hybrid's."], "members": [{"member": "to *Si (a back bond)", "note": "Earlier steps pressed their atoms into a tight place, and the value includes the relief of any strain there.", "r²SCAN+rVV10": -0.51, "CCSD(T) on a cluster": -0.45, "HSE06-D3(BJ)": -0.47, "rev-vdW-DF2": -0.48, "RPBE": -0.2, "ωB97M-V on a cluster": -0.45}, {"member": "to *SiH (a chain bond)", "note": "Earlier steps pressed their atoms into a tight place, and the value includes the relief of any strain there.", "r²SCAN+rVV10": -0.49, "CCSD(T) on a cluster": -0.42, "HSE06-D3(BJ)": -0.46, "rev-vdW-DF2": -0.47, "RPBE": -0.2, "ωB97M-V on a cluster": -0.44}], "agreement": {"margin": 0.03, "all methods but CCSD(T) on a cluster and RPBE and ωB97M-V on a cluster": {"on_each_member's_sign": {"agree": 2, "disagree": 0}, "on_each_pair's_order": {"agree": 0, "disagree": 0, "too_close_to_tell": 1}}, "all methods": {"on_each_member's_sign": {"agree": 2, "disagree": 0}, "on_each_pair's_order": {"agree": 0, "disagree": 0, "too_close_to_tell": 1}}, "HSE06-D3(BJ) against r²SCAN+rVV10": {"on_each_member's_sign": {"agree": 2, "disagree": 0}, "on_each_pair's_order": {"agree": 0, "disagree": 0, "too_close_to_tell": 1}, "mean_difference": 0.035, "mean_absolute_difference_as_percent_of_the_mean_size": 7.0, "mean_absolute_difference_in_changes_between_members_as_percent_of_their_mean_size": null}, "rev-vdW-DF2 against r²SCAN+rVV10": {"on_each_member's_sign": {"agree": 2, "disagree": 0}, "on_each_pair's_order": {"agree": 0, "disagree": 0, "too_close_to_tell": 1}, "mean_difference": 0.025, "mean_absolute_difference_as_percent_of_the_mean_size": 5.0, "mean_absolute_difference_in_changes_between_members_as_percent_of_their_mean_size": null}, "CCSD(T) on a cluster against r²SCAN+rVV10": {"on_each_member's_sign": {"agree": 2, "disagree": 0}, "on_each_pair's_order": {"agree": 0, "disagree": 0, "too_close_to_tell": 1}, "mean_difference": 0.065, "mean_absolute_difference_as_percent_of_the_mean_size": 13.0, "mean_absolute_difference_in_changes_between_members_as_percent_of_their_mean_size": null}, "RPBE against r²SCAN+rVV10": {"on_each_member's_sign": {"agree": 2, "disagree": 0}, "on_each_pair's_order": {"agree": 0, "disagree": 0, "too_close_to_tell": 1}, "mean_difference": 0.3, "mean_absolute_difference_as_percent_of_the_mean_size": 60.0, "mean_absolute_difference_in_changes_between_members_as_percent_of_their_mean_size": null}, "ωB97M-V on a cluster against r²SCAN+rVV10": {"on_each_member's_sign": {"agree": 2, "disagree": 0}, "on_each_pair's_order": {"agree": 0, "disagree": 0, "too_close_to_tell": 1}, "mean_difference": 0.055, "mean_absolute_difference_as_percent_of_the_mean_size": 11.0, "mean_absolute_difference_in_changes_between_members_as_percent_of_their_mean_size": null}}}, {"quantity": "the reaction energy, in eV", "methods_and_checks": ["Plane-wave PAW DFT on slabs in VASP 6.6.1, with no zero-point terms. A learned potential proposed the structures, r²SCAN+rVV10 converged them, and any other method is a single point on those. Where 17 saddles from the same search were set against experiments, mostly for small molecules on silicon and metals, r²SCAN+rVV10's energy from the gas was off by 0.38 eV on average (70% of their mean size), and too low in 16. Against seven measured activation energies of eliminations from silanes, halodisilanes and germanes in the gas, r²SCAN+rVV10 with zero-point terms was off by 0.18 eV on average (8%), and missed our mark on the changes between like reactions (0.28 eV off, or about 100% of their mean size). On those molecules ωB97M-V (7%) and CCSD(T) (5%) met our marks. The highest step of one atom's removal didn't predict the measured activation energies of eight whole etches of Si and SiO₂, and missed our mark. Three of those, all by halogens or their atoms, had a stage for which no path to a stable product was found, and the other five were off by 0.8 eV on average (about 80%). These checks, and any counts of repeated searches, are from calculations in our DFT code, another code. The quickest 26 of 28 steps that were searched afresh in both codes had the same sort of outcome, though in one a search found only a part of the path. Their r²SCAN+rVV10 barriers and other energies differed by a mean 0.018 eV (under 2%), and by at most 0.05 eV but for two reaction energies (0.13 and 0.28 eV), whose searches probably found different products. The other 2 weren't compared. RPBE has no dispersion term, so can put a state that dispersion binds, as it does a large adsorbed molecule, far too high. The methods' agreement is therefore also counted without it. A value “on a cluster” is a hybrid's on the slab, corrected to the named method on a cluster that is cut from it, and so isn't independent of that hybrid's."], "members": [{"member": "to *Si (a back bond)", "note": "Earlier steps pressed their atoms into a tight place, and the value includes the relief of any strain there.", "r²SCAN+rVV10": -1.62, "CCSD(T) on a cluster": -1.53, "HSE06-D3(BJ)": -1.37, "rev-vdW-DF2": -1.44, "RPBE": -1.45, "ωB97M-V on a cluster": -1.58}, {"member": "to *SiH (a chain bond)", "note": "Earlier steps pressed their atoms into a tight place, and the value includes the relief of any strain there.", "r²SCAN+rVV10": -0.34, "CCSD(T) on a cluster": -0.41, "HSE06-D3(BJ)": -0.19, "rev-vdW-DF2": -0.21, "RPBE": 0.44, "ωB97M-V on a cluster": -0.48}], "agreement": {"margin": 0.03, "all methods but CCSD(T) on a cluster and RPBE and ωB97M-V on a cluster": {"on_each_member's_sign": {"agree": 2, "disagree": 0}, "on_each_pair's_order": {"agree": 1, "disagree": 0}}, "all methods": {"on_each_member's_sign": {"agree": 1, "disagree": 1}, "on_each_pair's_order": {"agree": 1, "disagree": 0}}, "HSE06-D3(BJ) against r²SCAN+rVV10": {"on_each_member's_sign": {"agree": 2, "disagree": 0}, "on_each_pair's_order": {"agree": 1, "disagree": 0}, "mean_difference": 0.2, "mean_absolute_difference_as_percent_of_the_mean_size": 20.4, "mean_absolute_difference_in_changes_between_members_as_percent_of_their_mean_size": 7.8}, "rev-vdW-DF2 against r²SCAN+rVV10": {"on_each_member's_sign": {"agree": 2, "disagree": 0}, "on_each_pair's_order": {"agree": 1, "disagree": 0}, "mean_difference": 0.155, "mean_absolute_difference_as_percent_of_the_mean_size": 15.8, "mean_absolute_difference_in_changes_between_members_as_percent_of_their_mean_size": 3.9}, "CCSD(T) on a cluster against r²SCAN+rVV10": {"on_each_member's_sign": {"agree": 2, "disagree": 0}, "on_each_pair's_order": {"agree": 1, "disagree": 0}, "mean_difference": 0.01, "mean_absolute_difference_as_percent_of_the_mean_size": 8.2, "mean_absolute_difference_in_changes_between_members_as_percent_of_their_mean_size": 12.5}, "RPBE against r²SCAN+rVV10": {"on_each_member's_sign": {"agree": 1, "disagree": 1}, "on_each_pair's_order": {"agree": 1, "disagree": 0}, "mean_difference": 0.475, "mean_absolute_difference_as_percent_of_the_mean_size": 48.5, "mean_absolute_difference_in_changes_between_members_as_percent_of_their_mean_size": 47.7}, "ωB97M-V on a cluster against r²SCAN+rVV10": {"on_each_member's_sign": {"agree": 2, "disagree": 0}, "on_each_pair's_order": {"agree": 1, "disagree": 0}, "mean_difference": -0.05, "mean_absolute_difference_as_percent_of_the_mean_size": 9.2, "mean_absolute_difference_in_changes_between_members_as_percent_of_their_mean_size": 14.1}}}]}